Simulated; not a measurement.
{"formula": "Ag2Au3S3", "space_group": "C2", "property": "plasma frequency and Fermi velocity", "method": {"name": "r²SCAN+rVV10", "program": "The DFT code and BoltzTraP2 26.3.1", "known_error": "In our tests on 28 metals, its plasma frequencies missed the measured ones by 13% in the median and were mostly too high, most of all in the magnets Fe and FeSn, at 1.7 and 2.6 times the measured."}, "notes": ["BoltzTraP2 interpolated the bands from 962 irreducible k-points. The sums over the Fermi surface are at 300 K, without spin–orbit coupling. The plasma frequency is Drude's, unscreened. All electrons are taken to have one mean free path λ, which isn't calculated. Correlations that make electrons heavier are left out."], "caution": "The crystal's structure or ground state is in some doubt; see the notes after the results.", "structure": {"cell": {"a": 9.759, "b": 7.425, "c": 4.895, "beta": 81.28}, "sites": [["Ag", "4c", 0.1882, 0, 0.6306], ["Au", "2a", 0, 0.232, 0], ["Au", "4c", 0.1358, 0.7026, 0.1004], ["S", "2b", 0, 0.7986, 0.5], ["S", "4c", 0.1791, 0.227, 0.2565]], "relaxed_in": "r²SCAN+rVV10", "starting_structure": "a calculated one from the Alexandria database"}, "values": {"plasma_frequency_eV": 2.1, "rms_fermi_velocity_1e5_m_per_s": 2.65, "resistivity_times_mean_free_path_1e-16_ohm_m2": 32.3, "lowest_plasma_frequency_eV": 1.34, "highest_plasma_frequency_eV": 2.84, "resistivity_times_mean_free_path_along_best_axis_1e-16_ohm_m2": 19.2, "resistivity_times_mean_free_path_along_worst_axis_1e-16_ohm_m2": 67.5}, "ground_state": {"method": "r²SCAN+rVV10", "program": "dft", "energy_above_hull_meV_per_atom": 123, "magnetic_order": "none"}, "notes_on_the_results": {"notes": ["The plasma frequency is 2.84 eV at 19° from [101], 1.83 along b and 1.34 at 18° from [10−1], with a root mean square of 2.10. On their own k-mesh, these sums have 0.52 states per eV and atom at the Fermi level.", "The resistivity times λ is 19.2 × 10⁻¹⁶ Ω m² at 19° from [101], 38.2 along b and 67.5 at 18° from [10−1], with a harmonic mean of 32.3.", "The remaining notes are on the crystal's structure and ground state.", "The crystal's relaxation moved far from the starting structure."]}, "run_times": {"this_property": ["r²SCAN+rVV10 single point with band energies, 5 runs (8 atoms, 256 k-points): from 12 s (bands at 129 k-points) to 28 s (bands at 320 k-points) on 16 vCPUs (AMD EPYC), summing to 1.7 min.", "BoltzTraP2, band interpolation and Boltzmann transport, 3 runs (8 atoms, 3 bands): from 3 s (129 irreducible k-points) to 5 s (962 irreducible k-points) on 4 vCPUs (AMD EPYC), summing to 11 s.", "Together these used 28 vCPU-minutes."]}}